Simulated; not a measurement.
{"formula": "AgI", "space_group": "F-43m", "property": "relaxed structure and ground state", "method": {"name": "r²SCAN", "program": "dft", "spin_orbit_shift_from": {"band gap": "r²SCAN+SOC", "formation energy": "r²SCAN+SOC"}, "in_general": "The crystal is relaxed with density functional theory in a plane-wave PAW code, using r²SCAN, a meta-GGA functional, with spin. DFT starts from a learned potential's guess (PET-MAD or PET-OMat) where that lies near the starting structure, and from the starting structure too where the guess goes far. A few collinear magnetic orders are tried wherever a moment survives, and the relaxation keeps the starting symmetry unless such an order lowers it. All this is at 0 K, for perfectly ordered crystals, without zero-point energy, spin–orbit coupling, a Hubbard U or long-range dispersion forces."}, "structure": {"cell": {"a": 6.576}, "sites": [["Ag", "4a", 0, 0, 0], ["I", "4c", 0.25, 0.25, 0.25]], "relaxed_in": "r²SCAN", "starting_structure": "a measured one from the Crystallography Open Database", "before_relaxation": {"space_group": "F-43m", "cell": {"a": 6.499}, "sites": [["Ag", "4a", 0, 0, 0], ["I", "4c", 0.25, 0.25, 0.25]]}}, "values": {"volume_Å3_per_atom": 35.55, "density_g_per_cm3": 5.48, "formation_energy_eV_per_atom": -0.308, "cohesive_energy_eV_per_atom": 2.37, "band_gap_eV": 1.82, "least_direct_gap_eV": 1.82, "formation_energy_with_spin_orbit_eV_per_atom": -0.293, "band_gap_with_spin_orbit_eV": 1.6, "magnetic_order": "none"}, "measured": ["Measured at an unlisted temperature: a = 6.499 Å (Hull and Keen, Physical Review B, 1999; COD 9011693). The relaxed volume is 3.6% larger."], "notes_on_the_results": {"notes": ["Relaxed AgI: space group F-43m, 2 atoms in the primitive cell, 35.55 Å³ per atom, 5.48 g/cm³", "Neighbours: Ag has 4 I at 2.85 Å [AgI₄ tetrahedron]. I has 4 Ag at 2.85 Å.", "Formation energy: −0.308 eV per atom, from fcc Ag (space group Fm-3m) and solid I₂ (space group Cmce).", "Magnetism: no moments survive from a start with parallel spins.", "Band gap (r²SCAN): 1.82 eV, direct, at Γ.", "Band gap in r²SCAN, with spin–orbit coupling: 1.60 eV, against 1.82 eV without it. With it the gap is direct, or nearly so.", "In r²SCAN the coupling raises the formation energy by 0.015 eV per atom, to −0.293."]}, "run_times": {"this_calculation": ["r²SCAN single point, 2 runs (2 atoms, 5×5×5 k-mesh): 1 s and 3 s (spin-polarised) on 4 vCPUs (AMD EPYC).", "r²SCAN relaxation, 2 runs (2 atoms, 3 steps): 4 s (8×8×8 k-mesh) and 7 s (5×5×5 k-mesh) on 4 vCPUs.", "r²SCAN single point with band energies, 2 runs (2 atoms, 5×5×5 k-mesh): 1 s (bands at 2 k-points) and 2 s (bands at 47 k-points) on 4 vCPUs (AMD EPYC).", "r²SCAN+SOC single point with band energies, 2 runs (2 atoms, 5×5×5 k-mesh): 3 s (bands at 6 k-points) and 13 s (with a search for the band edges over many further k-points) on 4 vCPUs.", "Together these used 2.3 vCPU-minutes."]}}